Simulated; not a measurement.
{"formula": "C14H14MnN10", "space_group": "P-1", "property": "Bader charges", "method": {"name": "r²SCAN+rVV10, with Bader's analysis of the density", "program": "our DFT code", "known_error": "In our tests on over 100 crystals, our DFT code's and VASP's mean charges of an element differed by 0.01 e in the median, and by about 0.3 e at most, in perchlorates, where our DFT code's match a calculation with all the electrons."}, "notes": ["Sites are numbered by element in the order of the structure's list, and are given only where an element's atoms differ by 0.05 e or more.", "A Bader charge is not an oxidation state: in a salt it's usually smaller, and in an alloy it also counts how the atoms share the space.", "Our own script averages the atoms' charges, and gives any maximum of the density on a bond between two like atoms of a non-metal or metalloid to those atoms.", "The remaining notes are on the crystal's structure and ground state.", "r²SCAN makes azides too stable beside N₂. So an azide can seem stable though the real one would release energy by giving off N₂.", "Without a U, the gap in r²SCAN+rVV10 of a compound with moments on an open d shell can be several times too narrow.", "r²SCAN+rVV10 can choose the wrong magnetic order, or give one to a crystal that really has none."], "values": {"mean_charges_e": {"Mn": 1.53, "C": 0.24, "N": -0.6, "H": 0.08}, "charges_of_unlike_sites_e": {"C1": 0.0, "C2": 0.57, "C3": -0.03, "C4": 0.7, "C5": -0.07, "C6": 0.51, "C7": -0.02, "C8": -0.01, "C9": 0.52, "C10": -0.03, "C11": 0.57, "C12": -0.04, "C13": 0.7, "C14": 0.0, "N1": -0.49, "N2": -0.22, "N3": -0.08, "N4": -1.35, "N5": -0.82, "N6": -1.36, "N7": -0.27, "N8": -0.82, "N9": -0.33, "N10": -0.23, "H1": 0.11, "H2": 0.07, "H3": 0.08, "H4": 0.08, "H5": 0.05, "H6": 0.08, "H7": 0.08, "H8": 0.08, "H9": 0.09, "H10": 0.09, "H11": 0.03, "H12": 0.09, "H13": 0.11, "H14": 0.04}, "mean_basin_volumes_Å3": {"Mn": 10.1, "C": 9.8, "N": 14.1, "H": 6.2}}, "structure": {"cell": {"a": 8.403, "b": 8.377, "c": 11.642, "alpha": 105.87, "beta": 103.66, "gamma": 94.04}, "sites": [["Mn", "2i", 0.1983, 0.018, 0.4879], ["C", "2i", 0.0126, 0.2161, 0.1613], ["C", "2i", 0.0385, 0.1253, 0.2471], ["C", "2i", 0.1223, 0.3628, 0.188], ["C", "2i", 0.1242, 0.8404, 0.9528], ["C", "2i", 0.144, 0.734, 0.0377], ["C", "2i", 0.2006, 0.6837, 0.5611], ["C", "2i", 0.2328, 0.5673, 0.6246], ["C", "2i", 0.2532, 0.4081, 0.2937], ["C", "2i", 0.2704, 0.3082, 0.3716], ["C", "2i", 0.3487, 0.6158, 0.739], ["C", "2i", 0.3834, 0.8911, 0.7181], ["C", "2i", 0.4227, 0.2718, 0.0117], ["C", "2i", 0.438, 0.165, 0.0965], ["C", "2i", 0.4301, 0.7802, 0.7867], ["N", "2i", 0.0432, 0.1376, 0.6027], ["N", "2i", 0.0822, 0.2433, 0.7016], ["N", "2i", 0.119, 0.3455, 0.7962], ["N", "2i", 0.1629, 0.1704, 0.3504], ["N", "2i", 0.2169, 0.9802, 0.9707], ["N", "2i", 0.2725, 0.8447, 0.608], ["N", "2i", 0.3103, 0.8522, 0.3607], ["N", "2i", 0.3422, 0.0276, 0.0787], ["N", "2i", 0.4124, 0.1956, 0.6047], ["N", "2i", 0.449, 0.8304, 0.3796], ["H", "2i", 0.0458, 0.9872, 0.769], ["H", "2i", 0.0317, 0.7213, 0.0687], ["H", "2i", 0.106, 0.4407, 0.127], ["H", "2i", 0.115, 0.6501, 0.4698], ["H", "2i", 0.1602, 0.6075, 0.9878], ["H", "2i", 0.1709, 0.4394, 0.5841], ["H", "2i", 0.2475, 0.7889, 0.1188], ["H", "2i", 0.3418, 0.5196, 0.316], ["H", "2i", 0.3299, 0.2108, 0.9252], ["H", "2i", 0.3716, 0.3381, 0.4549], ["H", "2i", 0.3858, 0.392, 0.0545], ["H", "2i", 0.376, 0.5247, 0.7886], ["H", "2i", 0.4383, 1.0216, 0.7547], ["H", "2i", 0.4579, 0.7002, 0.0058]], "relaxed_in": "r²SCAN+rVV10", "starting_structure": "a measured one from the Crystallography Open Database"}, "ground_state": {"method": "r²SCAN+rVV10", "program": "our DFT code", "energy_above_hull_meV_per_atom": 278, "magnetic_order": "antiferromagnetic"}, "notes_on_the_results": {"notes": ["The remaining notes are on the crystal's structure and ground state.", "Its volume ends 6% smaller than in the measured structure from which it began. The calculation leaves out thermal and zero-point expansion."]}, "run_times": {"this_property": ["Our DFT code, r²SCAN+rVV10 single point with Bader charges (156 atoms, 36 k-points, spin-polarised): 12 min on 16 vCPUs (AMD EPYC)."]}}